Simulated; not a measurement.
{"formula": "CaBrF", "space_group": "P4/nmm", "property": "effective masses", "method": {"name": "r²SCAN+rVV10 without spin–orbit coupling or phonons, as the bare bands' conductivity masses, averaged over each edge's carriers at 300 K", "program": "The DFT code and BoltzTraP2 26.3.1", "known_error": "We have no test on bands as narrow as its holes', whose masses depend strongly on the functional, and whose real carriers often hop as small polarons, while in our tests the electrons' masses of 12 semiconductors were 8% off HSE06's."}, "notes": ["A carrier's mass is the harmonic mean over directions.", "The distance to the next band is the least at one k-point, among the states within 0.1 eV of the edge.", "Coordinates of k are in the reciprocal axes of the conventional cell.", "The remaining notes are on the crystal's structure and ground state.", "The gap of a halide in r²SCAN+rVV10 is typically 25 to 35% too narrow, by our tests."], "structure": {"origin_choice": 2, "cell": {"a": 3.855, "c": 7.993}, "sites": [["Ca", "2c", 0.25, 0.25, 0.1642], ["Br", "2c", 0.25, 0.25, 0.6665], ["F", "2a", 0.75, 0.25, 0]], "relaxed_in": "r²SCAN+rVV10", "starting_structure": "a calculated one, made by putting other elements into a structure from the Materials Project or the Crystallography Open Database and relaxing it with the learned potential PET-OMat"}, "values": {"electron_mass_mₑ": 0.75, "electron_masses_by_direction_mₑ": {"in the ab plane": 0.57, "along c": 2.1}, "electron_density_of_states_mass_mₑ": 0.83, "effective_density_of_conduction_states_at_300_K_per_cm3": 1.9e+19, "conduction_bottom_at": "Γ", "distance_to_the_next_conduction_band_eV": 0.2, "hole_mass_mₑ": 3.7, "hole_masses_by_direction_mₑ": {"in the ab plane": 4.5, "along c": 2.8}, "hole_density_of_states_mass_mₑ": 7.9, "effective_density_of_valence_states_at_300_K_per_cm3": 5.6e+20, "valence_top_at": "near k = (0.09, 0.09, 0)", "distance_to_the_next_valence_band_eV": 0.0}, "ground_state": {"method": "r²SCAN+rVV10", "program": "dft", "energy_above_hull_meV_per_atom": 0, "magnetic_order": "none"}, "run_times": {"this_property": ["r²SCAN+rVV10 single point with band energies, 3 runs (6 atoms, 72 k-points): from 5 s (bands at 56 k-points) to 10 s (bands at 213 k-points) on 4 vCPUs (AMD EPYC), summing to 22 s.", "r²SCAN+rVV10 single point with band energies, 3 runs (6 atoms, 72 k-points): from 4 s (bands at 320 k-points) to 6 s (bands at 253 k-points) on 16 vCPUs (AMD EPYC), summing to 15 s.", "BoltzTraP2, band interpolation and Boltzmann transport (6 atoms, 7 bands, 539 irreducible k-points): 27 s on 4 vCPUs (AMD EPYC).", "Together these used 7.3 vCPU-minutes."]}}